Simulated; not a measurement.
{"conductor": "Ta (bcc)", "space_group": "Im-3m (229)", "shape": "a free-standing (110) film", "atoms_in_the_bare_cut's_repeat": "Ta5", "nominal_thickness_nm_at_r²SCAN's_lattice": 1.17, "series": ["The (110) films of Ta (bcc)", "Conductors' bare films of about 1.15 nm in thickness"], "about": "The ballistic conductance counts the channels that are open along the current, with the atoms at rest. It's the most that this perfect periodic structure could pass, with ideal contacts, and isn't a resistivity: a real line conducts far less once it's longer than a mean free path, and roughness can scatter its surface's states most.", "method": "Plane-wave PAW DFT in VASP, in r²SCAN, PBEsol, RPBE and PBEsol+SOC, at 450 eV, with the datasets Ta_pv, about 15 Å of vacuum and no dipole correction. The structure is r²SCAN's, and in PBEsol and RPBE it's scaled evenly to that method's own bulk volume, without being relaxed again. PBEsol+SOC adds spin–orbit coupling to PBEsol's converged potential, without further self-consistency. The self-consistent run, which gives the work function, has a Gaussian smearing of 0.06 eV, and k-points that span 60 Å or more. In its fixed potential we took the bands and their slopes at 2200 k-points in r²SCAN, on a mesh that is 3 times as fine near the Fermi level. Our own script then continued each level linearly across its cell of that mesh, found the chemical potential at 300 K, and averaged the number of open channels over the electrons' energies. The bulk's values are calculated likewise, along the same direction. The nominal thickness is that of a layer that holds the conductor's atoms at the bulk's mean volume for an atom. The excess energy is at 0 K, over as much of the bulk crystal as its atoms make. 1 fΩ m² is 10⁻¹⁵ Ω m², and one quantum is 77.5 µS.", "structure_found_by": "It's a flat cut through the crystal. It keeps r²SCAN's bulk lattice along its plane, in the shortest repeat. PBEsol relaxed all its atoms, both as cut and from a shaken start with no symmetry. The shaken one ended no lower, to within 4 meV, so r²SCAN then relaxed the other. Longer repeats and other packings weren't searched, so it needn't be the lowest form, and a real film might reconstruct or break up. r²SCAN's relaxation has 0.1 eV of smearing, and k-points that span 40 Å or more. With those it also tried a start with parallel moments and one with mixed signs. No moment of 0.1 μB stayed that lowers the cell by 3 meV, so the final runs start with no spin.", "tests": "Our sums gave free electrons' exact conductance within 1% in one, two and three dimensions, but they can miscount at a node or a small gap, usually upwards, unless the mesh there is very fine. Several metals' bulk conductances are within about 1% of those that a second code, our DFT code, gave by another method, and CoSi's and CuAl2's within 3%. A finer mesh moved most tested bulks' by at most about 1%. In seven films, of Cu, Ru, Mo, NiAl, MoP, CoSi and NbAs, a cutoff of 600 eV, 5 Å more vacuum, denser k-points or a finer mesh for the bands moved r²SCAN's conductance by at most 1.1%, its excess energy by 0.4% and its work function by 0.03 eV (0.7%). ", "lab_check": "The conductance hasn't been checked against measurements. The work functions missed our check, on 24 clean faces of ten elements, in films of 1.5 nm or more, against Derry, Kern and Worth's recommended values (as arXiv:1902.07811 quotes them). On average r²SCAN's were 0.28 eV (5.9%) off, PBEsol's 0.20 eV (4.2%) and RPBE's 0.41 eV (8.7%), mostly too low, where our mark was 5%. Their changes between faces were 38 to 43% off, against a mark of 35%, though about 89% had the right sign.", "results": {"r²SCAN": {"ballistic_conductance_along": {"[1-1-1]": {"in_quanta_of_2e2_over_h_per_nm_of_width": 18.4, "per_area_of_the_cross_section_per_fOhm_m2": 1.22, "the_bulk's_per_fOhm_m2": 1.71, "over_the_bulk's": 0.716, "quanta_with_the_chemical_potential_shifted_by_eV": {"-0.2": 22.0, "-0.1": 19.8, "+0.1": 18.8, "+0.2": 19.1}, "conductivity_over_the_bulk's_if_all_states_had_one_lifetime": 0.57}, "[001]": {"in_quanta_of_2e2_over_h_per_nm_of_width": 23.4, "per_area_of_the_cross_section_per_fOhm_m2": 1.55, "the_bulk's_per_fOhm_m2": 1.76, "over_the_bulk's": 0.88, "quanta_with_the_chemical_potential_shifted_by_eV": {"-0.2": 25.8, "-0.1": 24.6, "+0.1": 23.1, "+0.2": 22.6}, "conductivity_over_the_bulk's_if_all_states_had_one_lifetime": 0.805}}, "density_of_states_at_the_chemical_potential_per_eV_and_atom_of_the_conductor": 1.14, "the_bulk's_density_of_states": 1.22, "work_function_eV": 4.84, "excess_energy_eV_per_atom": 0.492, "excess_energy_per_nominal_surface_J_m2": 2.55}, "PBEsol": {"lengths_scaled_by": 0.992, "ballistic_conductance_along": {"[1-1-1]": {"in_quanta_of_2e2_over_h_per_nm_of_width": 19.9, "per_area_of_the_cross_section_per_fOhm_m2": 1.33, "the_bulk's_per_fOhm_m2": 1.8, "over_the_bulk's": 0.736, "quanta_with_the_chemical_potential_shifted_by_eV": {"-0.2": 23.1, "-0.1": 20.7, "+0.1": 19.5, "+0.2": 19.4}, "conductivity_over_the_bulk's_if_all_states_had_one_lifetime": 0.576}, "[001]": {"in_quanta_of_2e2_over_h_per_nm_of_width": 25.1, "per_area_of_the_cross_section_per_fOhm_m2": 1.68, "the_bulk's_per_fOhm_m2": 1.85, "over_the_bulk's": 0.907, "quanta_with_the_chemical_potential_shifted_by_eV": {"-0.2": 27.0, "-0.1": 25.5, "+0.1": 23.1, "+0.2": 22.7}, "conductivity_over_the_bulk's_if_all_states_had_one_lifetime": 0.795}}, "density_of_states_at_the_chemical_potential_per_eV_and_atom_of_the_conductor": 1.31, "the_bulk's_density_of_states": 1.26, "work_function_eV": 4.83, "excess_energy_eV_per_atom": 0.494, "excess_energy_per_nominal_surface_J_m2": 2.6}, "RPBE": {"lengths_scaled_by": 1.0092, "ballistic_conductance_along": {"[1-1-1]": {"in_quanta_of_2e2_over_h_per_nm_of_width": 18.5, "per_area_of_the_cross_section_per_fOhm_m2": 1.21, "the_bulk's_per_fOhm_m2": 1.69, "over_the_bulk's": 0.718, "quanta_with_the_chemical_potential_shifted_by_eV": {"-0.2": 22.4, "-0.1": 20.2, "+0.1": 18.9, "+0.2": 19.1}, "conductivity_over_the_bulk's_if_all_states_had_one_lifetime": 0.569}, "[001]": {"in_quanta_of_2e2_over_h_per_nm_of_width": 23.3, "per_area_of_the_cross_section_per_fOhm_m2": 1.53, "the_bulk's_per_fOhm_m2": 1.74, "over_the_bulk's": 0.879, "quanta_with_the_chemical_potential_shifted_by_eV": {"-0.2": 26.1, "-0.1": 24.9, "+0.1": 22.7, "+0.2": 22.3}, "conductivity_over_the_bulk's_if_all_states_had_one_lifetime": 0.794}}, "density_of_states_at_the_chemical_potential_per_eV_and_atom_of_the_conductor": 1.27, "the_bulk's_density_of_states": 1.33, "work_function_eV": 4.61, "excess_energy_eV_per_atom": 0.437, "excess_energy_per_nominal_surface_J_m2": 2.22}, "PBEsol+SOC": {"lengths_scaled_by": 0.992, "ballistic_conductance_along": {"[1-1-1]": {"in_quanta_of_2e2_over_h_per_nm_of_width": 19.8, "per_area_of_the_cross_section_per_fOhm_m2": 1.32, "the_bulk's_per_fOhm_m2": 1.81, "over_the_bulk's": 0.727, "quanta_with_the_chemical_potential_shifted_by_eV": {"-0.2": 22.1, "-0.1": 20.1, "+0.1": 18.9, "+0.2": 18.3}, "conductivity_over_the_bulk's_if_all_states_had_one_lifetime": 0.551}, "[001]": {"in_quanta_of_2e2_over_h_per_nm_of_width": 25.3, "per_area_of_the_cross_section_per_fOhm_m2": 1.69, "the_bulk's_per_fOhm_m2": 1.86, "over_the_bulk's": 0.906, "quanta_with_the_chemical_potential_shifted_by_eV": {"-0.2": 26.8, "-0.1": 25.4, "+0.1": 22.9, "+0.2": 22.3}, "conductivity_over_the_bulk's_if_all_states_had_one_lifetime": 0.784}}, "density_of_states_at_the_chemical_potential_per_eV_and_atom_of_the_conductor": 1.36, "the_bulk's_density_of_states": 1.3}}, "agreement_on_the_conductance_per_area": {"[1-1-1]": {"range_across_methods_as_percent_of_their_mean": 9, "it_is": "below the bulk's in every method"}, "[001]": {"range_across_methods_as_percent_of_their_mean": 10, "it_is": "below the bulk's in every method"}}, "inside_the_film": {"about": "In r²SCAN. The shares of the conductance along [1-1-1] weigh each state by its projections on the atoms' spheres, which favour d orbitals.", "layers": 5, "spacings_of_the_top_layers_in_the_bulk_and_here_A": [[2.34, 2.228], [2.34, 2.338], [2.34, 2.338]], "percent_of_the_conductance_by_layer_from_the_top": [["Ta", 22.8], ["Ta", 16.9], ["Ta", 20.7], ["Ta", 16.9], ["Ta", 22.8]]}, "structure_in_r²SCAN": {"repeat_A": [[2.8655, 0.0, 0.0], [-0.9551, 2.7016, 0.0]], "currents'_directions": {"[1-1-1]": [1.0, 0.0, 0.0], "[001]": [0.577, 0.816, 0.0]}, "atoms_A": [["Ta", 0.0, 0.0, 7.634], ["Ta", 0.955, 1.351, 9.862], ["Ta", 0.0, 0.0, 12.2], ["Ta", 0.955, 1.351, 14.538], ["Ta", 0.0, 0.0, 16.766]]}, "run_times": ["r²SCAN relaxation of a bulk crystal, in VASP, 2 runs (1 atoms): 11 to 31 s each on 16 vCPUs (AMD EPYC, Intel Xeon).", "r²SCAN bands of a bulk crystal, in VASP (1 atoms): 319 s on 16 vCPUs (Intel Xeon).", "PBEsol relaxation of a bulk crystal, in VASP, 2 runs (1 atoms): 5 to 12 s each on 16 vCPUs (AMD EPYC, Intel Xeon).", "PBEsol bands of a bulk crystal, in VASP (1 atoms): 77 s on 16 vCPUs (AMD EPYC).", "RPBE relaxation of a bulk crystal, in VASP, 2 runs (1 atoms): 8 to 14 s each on 16 vCPUs (AMD EPYC).", "RPBE bands of a bulk crystal, in VASP (1 atoms): 88 s on 16 vCPUs (AMD EPYC).", "PBEsol bands with spin–orbit coupling of a bulk crystal, in VASP (1 atoms): 309 s on 16 vCPUs (Intel Xeon).", "PBEsol relaxation of a film, in VASP, 2 runs (5 atoms): 88 to 256 s each on 16 vCPUs (AMD EPYC, Intel Xeon).", "r²SCAN relaxation of a film, in VASP (5 atoms): 324 s on 16 vCPUs (AMD EPYC).", "r²SCAN single point of a film, in VASP, 2 runs (5 atoms): 581 to 1,172 s each on 16 vCPUs (Intel Xeon).", "r²SCAN bands of a film, in VASP (5 atoms): 3,117 s on 16 vCPUs (AMD EPYC).", "r²SCAN single point of a bulk crystal, in VASP (1 atoms): 79 s on 16 vCPUs (AMD EPYC).", "PBEsol bands of a film, in VASP (5 atoms): 1,116 s on 16 vCPUs (AMD EPYC).", "PBEsol single point of a bulk crystal, in VASP (1 atoms): 53 s on 16 vCPUs (AMD EPYC).", "RPBE bands of a film, in VASP (5 atoms): 919 s on 16 vCPUs (AMD EPYC).", "RPBE single point of a bulk crystal, in VASP (1 atoms): 39 s on 16 vCPUs (AMD EPYC).", "PBEsol bands with spin–orbit coupling of a film, in VASP (5 atoms): 4,162 s on 16 vCPUs (AMD EPYC)."]}